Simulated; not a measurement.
{"formula": "C2H4CdN8O2", "space_group": "P-1", "property": "relaxed structure and formation energy", "method": {"name": "r²SCAN+rVV10", "program": "dft", "known_error": "On molecular and organic crystals with hydrogen in our tests, none with a Hubbard U, it put 14 formation energies 0.1 eV per atom below their measured enthalpies, and made volumes 5% too small, on average. Its competing phases and elements may have used any of our builds. Put on one zero, their energies agreed within 0.13 meV per atom in nine of ten, but about one magnetic run in fifty ended in another state."}, "notes": ["The hull is built from a list of measured and predicted phases of these elements, in the same method. Most of those were relaxed by a learned potential and then loosely by DFT, which in a few left the potential's cell as it was.", "The formation energy leaves out zero-point energy, which matters with so much hydrogen.", "An organic compound can lie far above the hull and still keep, since its bonds change only over high barriers.", "The groups are judged by their atoms' distances, and leave out bonds to metals.", "A label such as Cd1 counts that element's sites, in the structure's order.", "The formation energy is relative to hcp Cd, graphite, O₂ molecules, N₂ molecules and H₂ molecules.", "Our list of phases has no other structure of this formula, so none was compared.", "The gap in r²SCAN+rVV10 is typically 20 to 30% too narrow, by our tests."], "structure": {"cell": {"a": 6.518, "b": 8.926, "c": 13.06, "alpha": 75.16, "beta": 81.02, "gamma": 68.21}, "sites": [["Cd", "2i", 0.2316, 0.4733, 0.2798], ["Cd", "2i", 0.2362, 0.9959, 0.2104], ["C", "2i", 0.2355, 0.642, 0.0382], ["C", "2i", 0.2417, 0.4796, 0.0364], ["C", "2i", 0.2603, 0.9807, 0.4533], ["C", "2i", 0.2649, 0.8175, 0.4552], ["O", "2i", 0.1465, 0.4175, 0.6959], ["O", "2i", 0.1464, 0.9507, 0.7475], ["O", "2i", 0.3687, 0.1153, 0.812], ["O", "2i", 0.3789, 0.6167, 0.7525], ["N", "2i", 0.2204, 0.6863, 0.13], ["N", "2i", 0.2239, 0.3714, 0.1262], ["N", "2i", 0.2248, 0.8395, 0.1013], ["N", "2i", 0.2369, 0.2378, 0.0945], ["N", "2i", 0.2407, 0.8852, 0.9976], ["N", "2i", 0.2477, 0.1987, 0.4951], ["N", "2i", 0.2479, 0.7627, 0.9553], ["N", "2i", 0.249, 0.0456, 0.5362], ["N", "2i", 0.2557, 0.5755, 0.5], ["N", "2i", 0.2569, 0.2241, 0.3916], ["N", "2i", 0.2622, 0.2637, 0.9905], ["N", "2i", 0.2584, 0.6978, 0.5398], ["N", "2i", 0.266, 0.4158, 0.9514], ["N", "2i", 0.2608, 0.6196, 0.3966], ["N", "2i", 0.2642, 0.0895, 0.362], ["N", "2i", 0.2668, 0.7722, 0.3651], ["H", "2i", 0.1875, 0.9786, 0.67], ["H", "2i", 0.1994, 0.4282, 0.6209], ["H", "2i", 0.228, 0.3051, 0.7341], ["H", "2i", 0.2296, 0.8327, 0.7724], ["H", "2i", 0.315, 0.6276, 0.6864], ["H", "2i", 0.2901, 0.0453, 0.8019], ["H", "2i", 0.3269, 0.5397, 0.8087], ["H", "2i", 0.3243, 0.1335, 0.8847]], "relaxed_in": "r²SCAN+rVV10", "before_relaxation": {"source": "a measured one from the Crystallography Open Database", "space_group": "P-1", "cell": {"a": 6.652, "b": 8.944, "c": 13.175, "alpha": 75.06, "beta": 80.57, "gamma": 68.68}, "sites": [["Cd", "2i", 0.2382, 0.474, 0.2809], ["Cd", "2i", 0.243, 0.995, 0.2121], ["C", "2i", 0.2373, 0.6443, 0.0399], ["C", "2i", 0.2413, 0.481, 0.0389], ["C", "2i", 0.2615, 0.9833, 0.4538], ["C", "2i", 0.2659, 0.8187, 0.4551], ["O", "2i", 0.1337, 0.4155, 0.6938], ["O", "2i", 0.1339, 0.9494, 0.749], ["O", "2i", 0.3685, 0.1134, 0.8137], ["O", "2i", 0.3813, 0.6103, 0.7523], ["N", "2i", 0.2254, 0.6864, 0.1315], ["N", "2i", 0.2259, 0.3741, 0.1294], ["N", "2i", 0.231, 0.8404, 0.1026], ["N", "2i", 0.2376, 0.239, 0.099], ["N", "2i", 0.2424, 0.888, 0.9996], ["N", "2i", 0.2473, 0.2018, 0.4949], ["N", "2i", 0.247, 0.7657, 0.957], ["N", "2i", 0.2478, 0.0468, 0.5359], ["N", "2i", 0.2565, 0.5772, 0.4982], ["N", "2i", 0.2577, 0.2269, 0.3912], ["N", "2i", 0.2584, 0.2649, 0.9947], ["N", "2i", 0.2576, 0.6999, 0.5388], ["N", "2i", 0.2627, 0.4185, 0.9548], ["N", "2i", 0.2627, 0.6221, 0.3952], ["N", "2i", 0.2669, 0.0909, 0.3623], ["N", "2i", 0.2699, 0.7764, 0.3646], ["H", "2i", 0.1646, 0.9765, 0.684], ["H", "2i", 0.1751, 0.4278, 0.6294], ["H", "2i", 0.185, 0.3175, 0.7265], ["H", "2i", 0.1966, 0.8491, 0.7735], ["H", "2i", 0.3226, 0.6141, 0.6995], ["H", "2i", 0.3251, 0.0428, 0.8018], ["H", "2i", 0.342, 0.5491, 0.8055], ["H", "2i", 0.3513, 0.1043, 0.8794]]}}, "values": {"formation_energy_eV_per_atom": -0.234, "energy_above_hull_meV_per_atom": 214, "cohesive_energy_eV_per_atom": 4.36, "band_gap_eV": 3.94, "gap_is_direct": true, "least_direct_gap_eV": 3.94, "density_g_per_cm3": 2.78, "volume_Å3_per_atom": 10.01, "magnetic_order": "none", "covalent_groups_of_non_metals_per_formula_unit": {"C2N8": 1, "H2O": 2}, "dimensions_of_bonding": 1, "is_polar": false, "nearest_neighbours_Å": {"O–H": 0.98, "N–N": 1.31, "C–N": 1.33, "Cd–N": 2.26}, "neighbours": {"Cd1 and Cd2": "4 N at 2.26 to 2.42 Å and 2 O at 2.29 to 2.39 Å [CdN₄O₂ octahedron, angles 72 to 103°]", "C1, C2, C3 and C4": "2 N at 1.33 to 1.34 Å and 1 C at 1.44 Å", "O1, O2, O3 and O4": "2 H at 0.98 to 1.00 Å (106 to 108° apart) and 1 Cd at 2.29 to 2.39 Å", "N1, N2, N15 and N16": "1 N at 1.33 to 1.34 Å, 1 C at 1.33 Å (N–N–C 104 to 105°) and 1 Cd at 2.34 to 2.42 Å", "N3, N4, N10 and N14": "2 N at 1.31 to 1.34 Å (110° apart) and 1 Cd at 2.26 to 2.32 Å", "N5, N6, N9 and N11": "2 N at 1.31 to 1.33 Å (109 to 110° apart)", "N7, N8, N12 and N13": "1 N at 1.33 Å and 1 C at 1.33 to 1.34 Å (N–N–C 105 to 106°)", "H1": "1 O at 1.00 Å, facing 1 N at 1.73 Å (O–H···N 175°)", "H2, H5, H7 and H8": "1 O at 0.98 Å, facing 1 N at 1.86 to 1.97 Å (O–H···N 144 to 160°)", "H3": "1 O at 0.98 Å, facing 1 O at 1.73 Å (O–H···O 174°)", "H4 and H6": "1 O at 0.98 to 0.99 Å, facing 1 O at 1.79 to 1.88 Å (O–H···O 153 to 164°)"}, "lowest_mixture_of_other_formulas": [{"formula": "C3H6N6", "space_group": "P2_1/c", "share_of_atoms": 0.441, "formation_energy_eV_per_atom": -0.23}, {"formula": "N2", "space_group": "P4_2/mnm", "share_of_atoms": 0.275, "formation_energy_eV_per_atom": -0.047, "structure_is_from": "the Materials Project"}, {"formula": "NH4CH2O2N", "space_group": "Ibam", "share_of_atoms": 0.108, "formation_energy_eV_per_atom": -0.731, "structure_is_from": "the Materials Project"}, {"formula": "CdCO3", "space_group": "R-3c", "share_of_atoms": 0.098, "formation_energy_eV_per_atom": -1.547, "structure_is_from": "the Materials Project"}, {"formula": "CdO", "space_group": "Fm-3m", "share_of_atoms": 0.078, "formation_energy_eV_per_atom": -1.313, "structure_is_from": "the Materials Project"}], "energy_above_that_mixture_meV_per_atom": 214}, "measured": ["Measured at 153 K: a = 6.652 Å, b = 8.944 Å, c = 13.175 Å, α = 75.06°, β = 80.57° and γ = 68.68° (Chen et al., Dalton transactions, 2016; COD 7040760). The relaxed volume is 3.3% smaller. In the measured cell, the relaxed fractional coordinates put every atom but H within 0.11 Å of its measured place, and every H within 0.30 Å. A measured place of H is often rough, above all where it was found with X-rays, which hardly see H and put it too near the atom that it is bonded to.", "Measured: volume 10.34 Å³/atom (153 K, diffraction)."], "notes_on_the_results": {"notes": ["DFT reaches this structure both by itself and after a learned potential has taken the relaxation's first steps. No distortion of lower symmetry was looked for, except any that an order of spins or orbitals brings, so the crystal may be unstable against one.", "The strongest bonds, judged by their lengths, form chains, and the shortest contact between those is N–H at 1.73 Å. Between atoms other than H it is O–O at 2.71 Å.", "No moments survive from a start with parallel spins.", "The band gap is direct, at the zone-boundary point k = (0.5, 0, 0.5). Here k is in the reciprocal axes of the conventional cell."]}, "run_times": {"relaxation_and_ground_state": ["The learned potential PET-MAD, first guess at the structure, which DFT may not use (68 atoms): 42 s on 4 vCPUs (AMD EPYC).", "r²SCAN+rVV10 single point, 2 runs (68 atoms, 18 k-points, spin-polarised): 19 to 21 s each on 16 vCPUs (AMD EPYC).", "r²SCAN+rVV10 relaxation, 3 runs (68 atoms): from 24 s (12 k-points, 9 steps) to 42 s (18 k-points, 11 steps) on 16 vCPUs (AMD EPYC), summing to 99 s.", "r²SCAN+rVV10 single point with band energies, 2 runs (68 atoms, 18 k-points): 32 s (bands at 46 k-points) and 35 s (bands at 70 k-points) on 16 vCPUs (AMD EPYC).", "Together these used 58 vCPU-minutes."]}}